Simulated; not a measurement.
{"formula": "Ca2Sb2O6(O2)", "space_group": "P-1", "property": "relaxed structure and formation energy", "method": {"name": "r²SCAN", "program": "dft", "known_error": "On oxides and halides in our tests, it missed measured formation enthalpies by 0.07 eV per atom and volumes by 1% on average. Its competing phases and elements may have used any of our builds. Put on one zero, their energies agreed within 0.13 meV per atom in nine of ten, but about one magnetic run in fifty ended in another state."}, "notes": ["A learned potential took the relaxation's first steps, and DFT finished it. No distortion of lower symmetry was looked for, except any that an order of spins or orbitals brings, so the crystal may be unstable against one.", "The values with spin–orbit coupling rest on a further run, with no atom moved. All the others leave it out.", "The hull is built from a list of measured and predicted phases of these elements, in the same method. Most of those were relaxed by a learned potential and then loosely by DFT, which in a few left the potential's cell as it was.", "A label such as O1 counts that element's sites, in the structure's order.", "The formation energy is relative to fcc Ca, rhombohedral Sb and O₂ molecules.", "Our list of phases has no other structure of this formula, so none was compared.", "The gap in r²SCAN is typically 20 to 30% too narrow, by our tests."], "values": {"formation_energy_eV_per_atom": -2.047, "energy_above_hull_meV_per_atom": 119, "cohesive_energy_eV_per_atom": 4.71, "band_gap_eV": 3.31, "gap_is_direct": true, "least_direct_gap_eV": 3.31, "density_g_per_cm3": 4.4, "volume_Å3_per_atom": 14.21, "magnetic_order": "none", "formation_energy_with_spin_orbit_eV_per_atom": -2.04, "band_gap_with_spin_orbit_eV": 3.31, "least_direct_gap_with_spin_orbit_eV": 3.31, "dimensions_of_bonding": 3, "is_polar": false, "nearest_neighbours_Å": {"O–O": 1.44, "Sb–O": 1.89, "Ca–O": 2.26}, "neighbours": {"Ca": "6 O (5 at 2.26 to 2.36 and 1 at 2.72 Å) [1 more O at 3.17 Å]", "Sb": "6 O at 1.89 to 2.04 Å [SbO₆ octahedron, angles 78 to 101°]", "O1": "2 Sb at 2.00 and 2.03 Å (101° apart) and 1 Ca at 2.34 Å", "O2": "1 Sb at 1.89 Å and 2 Ca at 2.26 and 2.29 Å", "O3": "2 Sb at 2.02 and 2.04 Å (102° apart) and 2 Ca at 2.36 and 2.72 Å", "O4": "1 O at 1.44 Å, 1 Sb at 2.04 Å (O–O–Sb 114°) and 1 Ca at 2.36 Å"}, "shortest_distances_of_other_pairs_Å": {"Sb–Sb": 3.09, "Ca–Ca": 3.57, "Ca–Sb": 3.57}, "lowest_mixture_of_other_formulas": [{"formula": "Ca2Sb2O7", "space_group": "Imma", "share_of_atoms": 0.917, "formation_energy_eV_per_atom": -2.36, "structure_is_from": "the Materials Project"}, {"formula": "O2", "space_group": "C2/m", "share_of_atoms": 0.083, "formation_energy_eV_per_atom": -0.028, "structure_is_from": "the Materials Project"}], "energy_above_that_mixture_meV_per_atom": 119}, "structure": {"cell": {"a": 5.225, "b": 5.551, "c": 6.236, "alpha": 74.04, "beta": 78.94, "gamma": 84.54}, "sites": [["Ca", "2i", 0.2105, 0.4212, 0.2657], ["Sb", "2i", 0.272, 0.0684, 0.8563], ["O", "2i", 0.0163, 0.1564, 0.1148], ["O", "2i", 0.169, 0.3573, 0.644], ["O", "2i", 0.4564, 0.7675, 0.0469], ["O", "2i", 0.4854, 0.0663, 0.3856]], "relaxed_in": "r²SCAN", "before_relaxation": {"source": "a calculated one from the Alexandria database", "space_group": "P-1", "cell": {"a": 5.294, "b": 5.616, "c": 6.313, "alpha": 73.71, "beta": 79.1, "gamma": 84.48}, "sites": [["Ca", "2i", 0.2083, 0.4208, 0.2662], ["Sb", "2i", 0.2714, 0.068, 0.8564], ["O", "2i", 0.0166, 0.1589, 0.1126], ["O", "2i", 0.1669, 0.3574, 0.6418], ["O", "2i", 0.457, 0.766, 0.0477], ["O", "2i", 0.4868, 0.068, 0.385]]}}, "notes_on_the_results": {"notes": ["Through its 6 O, Ca shares edges with 2 Ca and 2 Sb, and corners with 5 Sb. Through its 6 O, Sb shares edges with 2 Ca and 2 Sb, and corners with 5 Ca.", "No moments survive from a start with parallel spins.", "The band gap is direct, at Γ."]}, "run_times": {"relaxation_and_ground_state": ["The learned potential PET-MAD, first guess at the structure, which DFT may not use (12 atoms): 12 s on 4 vCPUs (AMD EPYC).", "r²SCAN single point, 2 runs (12 atoms): 9 s (48 k-points) and 19 s (60 k-points, spin-polarised) on 4 vCPUs (AMD EPYC).", "r²SCAN single point (12 atoms, 240 k-points): 11 s on 16 vCPUs (AMD EPYC).", "r²SCAN relaxation (12 atoms, 60 k-points, 8 steps): 9 s on 16 vCPUs (AMD EPYC).", "r²SCAN single point with band energies (12 atoms, 60 k-points, bands at 194 k-points): 7 s on 16 vCPUs (AMD EPYC).", "r²SCAN single point with band energies (12 atoms, 60 k-points, bands at 30 k-points): 12 s on 4 vCPUs (AMD EPYC).", "r²SCAN+SOC single point with band energies (12 atoms, 48 k-points, bands at 13 k-points): 10 s on 16 vCPUs (AMD EPYC).", "Together these used 13 vCPU-minutes."]}}